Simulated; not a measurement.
{"property": "capture of carriers at a defect's level", "host": "monoclinic HfO₂", "formula": "HfO2", "space_group": "P2_1/c", "defect": "an interstitial Ni", "symbol": "Ni_i", "level": "(+1/0)", "series": ["Capture at the levels of Ni_i in monoclinic HfO₂", "Capture at the (+1/0) level of Ni_i in monoclinic HfO₂, alone and with a neighbouring defect", "Capture at the (+1/0) level of interstitials in monoclinic HfO₂", "Capture at the (+1/0) level of interstitial Ni, in several hosts"], "method": "Every value is calculated by DFT, and not measured, in our plane-wave PAW DFT code. Each is under its method's name: the screened hybrid HSE06; DD-r²SCAN, which is r²SCAN with a share of 1/ε∞ = 0.22 of unscreened exact exchange; the middle-range hybrid HISS; or plain r²SCAN, whose gap is too narrow. The cell has 144 sites, on r²SCAN's lattice, with one mean-value k-point and smooth cutoffs centred on 510 eV (HSE06 and HISS) and 540 eV (DD-r²SCAN and r²SCAN). Each charge's start came from a search of many sites, shapes and spins in r²SCAN and HSE06. HSE06 relaxed those starts. To find two states that a downhill path joins, one charge's structure is then given the other charge and relaxed. Each method relaxed both states at those spins, and followed each along the line through the minima, with closed shells kept unpolarised. Lower electronic states were searched for at both minima's structures, and not at the other points. The points take a looser SCF tolerance than the default, which moved a test's energy by under 0.2 meV. Where the carrier leaves its orbital on the defect, the difference of the two curves is extended as a straight line. Levels have Kumagai and Oba's correction (Phys. Rev. B 89, 195205), and count from that method's own band edges. The ions beyond the cell are added, as a second vibration that a point charge displaces, to the relaxation energies, Huang–Rhys factors, light, barriers and cross-sections. Cross-sections follow Alkauskas, Yan and Van de Walle (Phys. Rev. B 90, 075202), on each method's anharmonic curves. All take HSE06's electron–phonon coupling with the bands within 26 meV of the edge, uncorrected for the cell's charge, and a point charge's Sommerfeld factor at HSE06's harmonic mean mass. That analysis is by our own code. There is no spin–orbit coupling, dispersion term, vibrational entropy or narrowing of the gap by vibrations.", "lab_check": {"result": "This kind missed most of the marks that were set before it was compared with measurements. Only its levels passed. The figures are HSE06's, mostly for Si, Ge and GaN, and no gate oxide or silicon nitride was checked.", "levels": "Passed in HSE06 and DD-r²SCAN, and missed in the other two. 55 of 57 were found, and missed by 0.13 eV on average (10% of the gap), and by up to 0.67. DD-r²SCAN's missed by 0.13, HISS's by 0.18 and r²SCAN's by 0.28. Differences within a host missed by 0.14 eV, which is 90% of their mean size, though those over 0.2 eV had the right sign in 93% of pairs. The only three in oxides (Ga₂O₃ and ZnO) were all about 0.4 eV too shallow (34 to 71% of their depth). HSE06's gaps of GaN and AlN are 8% too narrow, and the other hybrids' 5 to 16% too wide. Oxides' gaps may be further off.", "relaxation_energies": "Missed. 20 were too large by 0.17 eV on average (53% of the measured mean), as an offset and not a factor, and the other hybrids' were larger still. In GaN about 0.07 eV of that comes from how the measured ones are defined. Changes within a host were good to 28%, and those over 0.1 eV had the right sign in 96% of pairs. Ten phonon energies were 37% too low, largely as they leave out the ions beyond the cell.", "light": "Missed. All 16 energies were too low, by 0.45 eV on average (17%; DD-r²SCAN's missed by 12% and HISS's by 11%) and by up to 1.3 in ZnO, though changes over 0.2 eV within a host all had the right sign. Ten widths in GaN were within 11% on average, but their order was unreliable.", "cross_sections": "Missed badly. 30 of 44 got a value. The 16 that release under three times their relaxation energy were off by a median factor of 10, and by up to 10⁵. The other 14 were off by a median factor of about 6,000, and by up to 10¹⁰ or more, nearly all too low, as were all 7 at attractive centres.", "barriers": "Missed. The cross-sections' own had a value for only 11, which missed by 0.02 eV on average, or as much as their size. Of the 16 classical barriers on the curves, 8 were under 0.1 eV, and the rest were 0.12 to 2.3 eV. So a high barrier or a small cross-section here doesn't show that the real capture is slow."}, "known_error": "A random sample, of 69 levels of 25 defects, was repeated in HSE06 in a cell about twice as large, at one k-point. In gaps over 2 eV the levels moved by 0.3% of the gap on average, the relaxation energies by 1.5% of their mean and the barriers by 5% of theirs. In narrower gaps those were 1.3%, 7% and 27%, the last mostly in a few cases. Cross-sections typically moved under twofold, but at worst by over 10⁵ (in Ge). By the later, fuller set of those repeats, about one in nine distances between the minima, and one in seven Huang–Rhys factors, moved by 10% or more. Searching 26 crossings in all coordinates changed their barriers by about 20% of their mean, and lowered 5 by over 0.1 eV. In a small cell, VASP's HSE06 repeated 172 sums of the two relaxation energies to 0.3% of their mean in the wider gaps, and to 0.5% in the narrower. In one more it ended in another electronic state, and was 55% higher. A barrier that rests on an extended curve is rough. Searching 47 defects again, with three times the random moves, found a state that was over 0.1 eV lower at 5 of their 154 stable charges (3%), all in oxides.", "definitions": "Q is the mass-weighted distance along the straight line from the higher charge's minimum (x = 0) to the lower's (x = 1). A charge's relaxation energy is its energy at the other's structure above its own minimum. Its phonon energy is from the cell's curvature along Q about that minimum, and its Huang–Rhys factor counts the phonons in its relaxation. A barrier on the curves is the least classical energy at which the two states meet, with the carrier at its band's edge. Tunnelling or a crossing off the line can make a real activation energy far lower, and a repulsive centre's field adds to it. Marcus's is (released − λ)²/4λ, for the mean relaxation energy λ, where the two are within twofold. A capture is inverted if it releases more than the final charge's relaxation energy. Light's energies are vertical ones, between the level and that band's edge. They're given where they lie in the gap and both charges keep the carrier on the defect, and don't show that it glows. A width is at half height, for a Gaussian. It takes one vibration along the line for all those in the cell, and so is narrower than they would give wherever soft and stiff ones both take part. A cross-section is for direct capture by many phonons alone, into one final structure, and is the coefficient over √(3kT/m), with the density-of-states mass. It leaves out capture through excited or hydrogen-like states, other vibrations, Auger capture and light, so a real one can be far larger. The carrier is taken to be in its band, though many oxides trap holes by themselves. A host's atom between the sites, with an empty site beside it, has sometimes just swung aside by about 1 Å, with its bonds whole. A small v is a vacancy.", "notes_with_values_in_HSE06_unless_they_name_another_method": ["In this host HSE06 traps a hole with no defect, about 0.11 eV from its band's edge. So a defect binds one only by as much as its level is deeper than that.", "Some of these results are doubtful; see the notes after them."], "band_gap_eV": {"HSE06": 5.72, "DD-r²SCAN": 6.58, "HISS": 6.58, "r²SCAN": 4.59}, "level_above_valence_band_eV": {"HSE06": 4.56, "DD-r²SCAN": 5.29, "HISS": 5.46, "r²SCAN": 3.33}, "distance_between_the_minima_u½Å": {"HSE06": 10.22, "DD-r²SCAN": 10.32, "HISS": 10.25, "r²SCAN": 10.17}, "longest_move_of_an_atom_Å": {"HSE06": 1.2, "DD-r²SCAN": 1.21, "HISS": 1.21, "r²SCAN": 1.19}, "part_of_each_relaxation_energy_from_ions_beyond_the_cell_eV": 0.28, "states": [{"charge": 1, "net_spin_μB": 1, "structure_in_HSE06": "One Ni lies between the sites, with 4 O at 1.98 to 1.99 Å and 2 Hf at 2.47 Å.", "relaxation_energy_eV": {"HSE06": 1.73, "DD-r²SCAN": 1.84, "HISS": 1.84, "r²SCAN": 1.62}, "phonon_energy_meV": {"HSE06": 20, "DD-r²SCAN": 21, "HISS": 20, "r²SCAN": 20}, "Huang_Rhys_factor": {"HSE06": 76.0, "DD-r²SCAN": 79.0, "HISS": 80.0, "r²SCAN": 72.0}}, {"charge": 0, "net_spin_μB": 0, "structure_in_HSE06": "One Ni lies between the sites, with 4 O at 1.86 to 2.31 Å and 5 Hf at 2.58 to 2.73 Å.", "relaxation_energy_eV": {"HSE06": 2.02, "DD-r²SCAN": 2.05, "HISS": 2.1, "r²SCAN": 1.82}, "phonon_energy_meV": {"HSE06": 23, "DD-r²SCAN": 23, "HISS": 23, "r²SCAN": 22}, "Huang_Rhys_factor": {"HSE06": 80.0, "DD-r²SCAN": 79.0, "HISS": 82.0, "r²SCAN": 73.0}}], "electron_capture": {"reaction": "Ni_i(+1) + e⁻ → Ni_i(0)", "centre": "attractive", "energy_released_eV": {"HSE06": 1.16, "DD-r²SCAN": 1.29, "HISS": 1.12, "r²SCAN": 1.25}, "Marcus's_barrier_eV": {"HSE06": 0.07, "DD-r²SCAN": 0.06, "HISS": 0.09, "r²SCAN": 0.03}, "absorbed_light_that_frees_the_carrier_eV": {"HSE06": 2.88, "DD-r²SCAN": 3.13, "HISS": 2.96, "r²SCAN": 2.87}, "doubts_on_the_cross_section": "An attractive centre often captures much faster through its hydrogen-like states.", "direct_multiphonon_cross_section_at_300_K_cm²": {"HSE06": 2.7e-18, "DD-r²SCAN": 1.9e-17, "HISS": 3.3e-19, "r²SCAN": 2.5e-16}, "its_range_among_the_hybrids_in_decades": 1.8, "in_HSE06": {"coupling_eV_per_u½Å": 0.008, "coupling_taken_at": "Ni_i(0)", "Sommerfeld_factor_at_300_K": 10.0, "coefficient_at_300_K_cm³_per_s": 2.5e-11, "cross_section_cm²": {"150 K": 8.8e-22, "450 K": 4.7e-17}, "its_activation_energy_near_300_K_eV": 0.22}}, "hole_capture": {"reaction": "Ni_i(0) + h⁺ → Ni_i(+1)", "centre": "neutral", "energy_released_eV": {"HSE06": 4.56, "DD-r²SCAN": 5.29, "HISS": 5.46, "r²SCAN": 3.33}, "barrier_on_the_curves_eV": {"HSE06": "not found, as the level stops moving", "DD-r²SCAN": "not found, as the level stops moving", "HISS": "not found, as the level stops moving", "r²SCAN": "not found, as the level stops moving"}, "Marcus's_barrier_eV": {"HSE06": 0.97, "DD-r²SCAN": 1.44, "HISS": 1.54, "r²SCAN": 0.38}, "emitted_light_eV": {"HSE06": 2.84, "DD-r²SCAN": 3.45, "HISS": 3.62, "r²SCAN": 1.71}, "its_width_at_0_K_eV": {"HSE06": 0.38, "DD-r²SCAN": 0.38, "HISS": 0.39, "r²SCAN": 0.38}, "no_cross_section": "The curves give none."}, "agreement_between_methods": {"the_level_lies": {"in the gap's upper half": "HSE06, DD-r²SCAN, HISS and r²SCAN"}, "the_electron's_capture_is": {"not inverted": "HSE06, DD-r²SCAN, HISS and r²SCAN"}, "the_hole's_capture_is": {"inverted": "HSE06, DD-r²SCAN, HISS and r²SCAN"}, "range_of_λ_among_the_hybrids_as_percent_of_its_mean": 5}, "atoms_in_HSE06": {"orbital_that_takes_the_carrier": "By Löwdin's projections at x = 0.5 and one k-point, which can make like atoms differ, it has 79% on Ni1 (mostly d), and 1% on the half of the atoms that is furthest from the defect.", "bonds_and_near_distances_that_change_most_Å_from_+1_to_0": ["Hf5–Ni1 3.781 → 2.697", "O7–Ni1 3.378 → 2.307", "O4–Ni1 1.987 → 2.816", "O1–Ni1 1.978 → 2.794", "O6–Ni1 2.683 → 1.920", "Hf4–Ni1 3.273 → 2.626"], "columns": "atom | place at x = 0, in Å from the defect's middle | move to x = 1, in Å | moments at x = 0 and 1, in μB | Bader charges likewise", "nearest_atoms": ["Ni1 | 0.00 0.00 0.00 | -0.82 -0.33 -0.81 | 0.89 0.00 | 0.67 0.21", "O1 | -0.51 1.72 0.84 | -0.04 0.14 0.08 | 0.03 0.00 | -1.35 -1.36", "O2 | 0.51 -1.72 -0.84 | 0.06 -0.10 -0.03 | 0.03 0.00 | -1.35 -1.35", "O3 | 0.00 0.87 -1.79 | 0.05 0.09 -0.04 | 0.04 0.00 | -1.35 -1.32", "O4 | 0.00 -0.87 1.79 | 0.06 0.00 0.03 | 0.04 0.00 | -1.35 -1.37", "Hf1 | 1.84 -0.21 -1.64 | -0.08 -0.01 0.10 | -0.01 0.00 | 2.70 2.72", "Hf2 | -1.84 0.21 1.64 | 0.17 0.05 -0.08 | -0.01 0.00 | 2.70 2.68", "O5 | 2.36 1.26 -0.14 | -0.03 -0.01 0.04 | 0.00 0.00 | -1.41 -1.41", "O6 | -2.36 -1.27 0.14 | 0.10 0.03 -0.05 | 0.00 0.00 | -1.41 -1.38", "Hf3 | -1.26 2.41 -1.08 | -0.01 -0.06 0.06 | 0.00 0.00 | 2.77 2.70", "Hf4 | -1.25 -2.82 -1.09 | 0.02 -0.08 -0.03 | 0.00 0.00 | 2.77 2.71", "O7 | -1.87 -1.33 -2.48 | -0.01 -0.08 -0.07 | 0.00 0.00 | -1.41 -1.41", "Hf5 | -3.46 -0.22 -1.51 | 0.04 0.04 -0.02 | 0.00 0.00 | 2.77 2.71"]}, "curves_in_HSE06": {"columns": "x | Q in u½Å | the cell's energy in eV above its own minimum, of Ni_i(+1) | of Ni_i(0). Brackets mark a point that the curve leaves out, as one charge's electrons are changing their state there or before it, and a dash one that wasn't obtained.", "points": ["-0.75 | -7.69 | 2.390 | (3.344)", "-0.51 | -5.19 | 1.338 | 2.720", "-0.33 | -3.37 | 0.599 | 2.271", "-0.17 | -1.76 | 0.160 | 1.970", "0.00 | 0.00 | 0.000 | 1.733", "0.10 | 1.02 | 0.049 | 1.588", "0.20 | 2.04 | 0.184 | 1.426", "0.30 | 3.07 | 0.383 | 1.255", "0.40 | 4.09 | 0.616 | 1.076", "0.50 | 5.11 | 0.847 | 0.881", "0.60 | 6.13 | 1.042 | 0.663", "0.70 | 7.16 | 1.172 | 0.432", "0.80 | 8.18 | 1.243 | 0.218", "0.90 | 9.20 | 1.313 | 0.060", "1.00 | 10.22 | 1.441 | 0.000", "1.16 | 11.82 | 1.837 | 0.178", "1.28 | 13.11 | 2.381 | 0.628", "1.41 | 14.40 | (3.234) | 1.430", "1.53 | 15.68 | – | 2.638"]}, "host_crystal": {"primitive_cell_Å": ["5.1136 0.0000 -0.0068", "0.0000 5.1816 0.0000", "-0.8647 0.0000 5.2237"], "supercell_matrix": [[-1, 2, -1], [1, 2, 1], [2, -1, -1]], "nearest_image_Å": 12.4, "means_over_directions_in_r²SCAN": {"optical_permittivity": 4.55, "static_permittivity": 17.6, "mean_longitudinal_optical_phonon_meV": 83}, "masses_of_one_band_and_valley_in_HSE06": {"electron": {"density_of_states": 1.6, "harmonic_mean": 1.3}, "hole": {"density_of_states": 3.1, "harmonic_mean": 2.7}}}, "notes_on_the_results": {"notes_with_values_in_HSE06_unless_they_name_another_method": ["At the other charge's structure Ni_i(0) has a lower electronic state than the one whose values are given: by 0.78 eV in HSE06 (net spin 0 μB), 0.91 eV in DD-r²SCAN (net spin 2 μB), 0.88 eV in HISS (net spin 2 μB) and 0.36 eV in r²SCAN (net spin 0 μB).", "In HSE06, DD-r²SCAN, HISS and r²SCAN the level stops moving along the line before it reaches the valence band. An excited state, which an extended curve may follow, or other motions could still take it there, so this doesn't show that holes are captured slowly.", "In HSE06, DD-r²SCAN, HISS and r²SCAN an atom moves by over 0.6 Å, so one straight vibration describes the change only roughly."]}, "run_times": ["HSE06 relaxation and search for lower electronic states in our DFT code, 3 runs (145 atoms): 31 to 43 s each on one H100.", "HSE06 in our DFT code: both charges' relaxations, the points of both curves, and the searches for lower electronic states (145 atoms): 404 s on one H100.", "HSE06 relaxation of the perfect supercell, and band edges in the primitive cell, in our DFT code (144 atoms): 19 s on one H200.", "HSE06 electron–phonon couplings with the band edges in our DFT code (145 atoms): 74 s on one H100.", "DD-r²SCAN in our DFT code: both charges' relaxations, the points of both curves, and the searches for lower electronic states (145 atoms): 479 s on one H100.", "DD-r²SCAN relaxation of the perfect supercell, and band edges in the primitive cell, in our DFT code (144 atoms): 17 s on one H200.", "HISS in our DFT code: both charges' relaxations, the points of both curves, and the searches for lower electronic states (145 atoms): 437 s on one H100.", "HISS relaxation of the perfect supercell, and band edges in the primitive cell, in our DFT code (144 atoms): 49 s on one H200.", "r²SCAN in our DFT code: both charges' relaxations, the points of both curves, and the searches for lower electronic states (145 atoms): 2,071 s on 32 vCPUs (Intel Xeon).", "r²SCAN relaxation of the perfect supercell, and band edges in the primitive cell, in our DFT code (144 atoms): 20 s on 32 vCPUs (AMD EPYC)."]}